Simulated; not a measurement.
{"formula": "Hf2MnFe", "space_group": "Fm-3m", "property": "magnetocrystalline anisotropy and orbital moments", "method": {"name": "r²SCAN with spin–orbit coupling, by second variation with a local stand-in for r²SCAN's exchange–correlation kernel in the spins' response", "program": "dft", "known_error": "We haven't tested its orbital moments against measurements."}, "notes": ["Orbital moments are means over a site's atoms, within atomic spheres, in second variation, and positive where parallel to the atom's spin.", "The finest k-mesh has 512 points, with 50 empty bands and a smearing of 0.1 eV.", "The remaining notes are on the crystal's structure and ground state.", "r²SCAN puts the magnetic metals Cr, Fe and Co too low in energy beside many of their compounds, so one that has been made can seem unstable, most of all where that element is among its competing phases.", "r²SCAN can give a metal moments that are too large, or that the real one lacks, and can choose the wrong order."], "structure": {"cell": {"a": 6.494}, "sites": [["Hf", "8c", 0.25, 0.25, 0.25], ["Mn", "4a", 0, 0, 0], ["Fe", "4b", 0.5, 0.5, 0.5]], "relaxed_in": "r²SCAN", "starting_structure": "a calculated one from the Alexandria database"}, "values": {"anisotropy_constant_MJ_per_m3": null, "spin_magnetisation_T": 0.66, "orbital_moments_μB": {"spins along a": {"Hf": -0.047, "Mn": -0.052, "Fe": 0.07}}}, "ground_state": {"method": "r²SCAN", "program": "dft", "energy_above_hull_meV_per_atom": 115, "magnetic_order": "ferromagnetic"}, "notes_on_the_results": {"notes": ["Spin–orbit coupling is added to the collinear state by second variation. In r²SCAN the spin moments within atomic spheres are Hf −0.45, Mn 3.42, Fe 2.26 μB.", "The crystal and its order are cubic, so to second order in the coupling no direction is favoured. The fourth-order constant that is left isn't calculated. In a metal it is usually some hundredths of a MJ/m³, but can be much more where an atom has a large orbital moment."]}, "run_times": {"this_property": ["r²SCAN single point with force-theorem magnetic anisotropy (4 atoms, 8×8×8 k-mesh, spin-polarised): 36 s on 4 vCPUs (Intel Xeon)."]}}